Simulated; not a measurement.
{"formula": "Na3AlP2", "space_group": "Ibam", "property": "surface energy and band edges", "of": {"face": "(1 2 1)", "termination": "Na, with Na at 0.98 Å beneath it as cut"}, "method": {"name": "r²SCAN on a slab", "program": "dft"}, "notes": ["The cut isn't flat, but goes round some atoms.", "The cut breaks 11.1 Na–P (2.85 to 3.23 Å) and 2.8 Al–P (2.41 Å) bonds per nm², for the two new faces together.", "The slab is bare and stoichiometric. A learned potential (PET-OMat) chose its cut and starting positions, from which r²SCAN relaxed it.", "The remaining notes are on the crystal's structure and ground state.", "The gap in r²SCAN is typically 20 to 30% too narrow, by our tests."], "caution": "Some of these results are doubtful; see the notes after them.", "values": {"surface_energy_J_per_m2": null, "ionisation_energy_eV": null, "electron_affinity_eV": null}, "structure": {"cell": {"a": 6.758, "b": 13.198, "c": 6.003}, "sites": [["Na", "4a", 0, 0, 0.25], ["Na", "8j", 0.1881, 0.3091, 0], ["Al", "4b", 0.5, 0, 0.25], ["P", "8j", 0.1975, 0.6013, 0]], "relaxed_in": "r²SCAN", "starting_structure": "a measured one from the Crystallography Open Database", "slab": {"atoms": 36, "thickness_A": 11.1, "surface_cell": {"a": 8.0, "b": 9.04, "gamma": 86.2}}}, "ground_state": {"method": "r²SCAN", "program": "dft", "energy_above_hull_meV_per_atom": 0, "magnetic_order": "none"}, "notes_on_the_results": {"notes": ["More than 3.5 Å below the face, neighbouring atoms move 0.7 Å against each other as the slab relaxes, so it may no longer be a piece of this crystal. So its figures are unreliable, and none is given as a value."], "on_the_method": {"known_error": "None applies, since it gives no value."}}, "run_times": {"this_property": ["The learned potential PET-OMat, first guess at the structure, which DFT may not use (12 atoms): 10 s on 4 vCPUs (AMD EPYC).", "The learned potential PET-OMat, screening and relaxations of candidate slabs, 3 runs (at most 128 atoms): from 80 s (1 face) to 5.9 min (12 faces) on 16 vCPUs (AMD EPYC), summing to 8.7 min.", "r²SCAN relaxation in a fixed cell, 7 runs (cell with vacuum): from 8 s (24 atoms, 9 k-points, 4 steps) to 30 s (36 atoms, 6 k-points, 9 steps) on 16 vCPUs (AMD EPYC), summing to 2.0 min.", "r²SCAN single point, 7 runs: from 8 s (12 atoms, 48 k-points) to 24 s (36 atoms, 12 k-points, cell with vacuum) on 4 vCPUs, summing to 95 s.", "r²SCAN single point, 6 runs (cell with vacuum): from 10 s (36 atoms, 4 k-points) to 24 s (60 atoms, 9 k-points) on 16 vCPUs (AMD EPYC), summing to 86 s.", "r²SCAN single point with band energies, 3 runs (cell with vacuum): from 19 s (36 atoms, 12 k-points, bands at 16 k-points) to 55 s (60 atoms, 9 k-points, bands at 17 k-points) on 16 vCPUs (AMD EPYC), summing to 1.7 min.", "r²SCAN single point with band energies (12 atoms, 32 k-points, bands at 1 k-point): 7 s on 4 vCPUs (AMD EPYC).", "HSE06 single point with band energies (12 atoms, 32 k-points, bands at 3 k-points): 13 s on 16 vCPUs (AMD EPYC).", "HSE06 single point, 3 runs (4 k-points, cell with vacuum): from 16 s (24 atoms) to 43 s (36 atoms) on 16 vCPUs (AMD EPYC), summing to 80 s.", "Together these used 4.2 vCPU-hours.", "These runs were for 4 cuts of its faces together."]}}